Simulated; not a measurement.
{"formula": "K2ZrSi3O9", "space_group": "P6_3/m", "property": "dielectric response", "method": {"name": "r²SCAN perturbation theory, at 0 K", "program": "dft", "known_error": "In our tests against measurements, in r²SCAN, electronic permittivities under 5, in transition metals' compounds, were typically 10% off (4 crystals), and static ones under 20 were 4% off (85, mostly measured at room temperature)."}, "notes": ["The indices and the reflectance, at normal incidence, hold well below the gap and above the vibrations, and the polarisability is by Clausius and Mossotti's relation. A single permittivity is a mean over directions, and the single index and the reflectance follow from the mean electronic permittivity. The principal indices are listed lowest first, and the birefringence is their spread.", "Tensors have x along a and y in the plane of a and b, and a Born tensor is that of the atom at its site's listed position, with a row for each direction of the field. An element's sites are numbered in the structure's order.", "The listed frequencies are harmonic, at Γ and transverse, with each degenerate set given once. Stability away from Γ wasn't calculated.", "The remaining notes are on the crystal's structure and ground state.", "The gap in r²SCAN is typically 20 to 30% too narrow, by our tests."], "values": {"static_permittivity": 9.0, "electronic_permittivity": 2.71, "ionic_permittivity": 6.29, "refractive_index": 1.65, "principal_refractive_indices": [1.631, 1.631, 1.676], "birefringence": 0.044, "reflectance_below_the_gap": 0.06, "electronic_polarisability_Å3_per_formula_unit": 18.4, "static_permittivity_tensor": [[8.82, 0, 0], [0, 8.82, 0], [0, 0, 9.35]], "electronic_permittivity_tensor": [[2.66, 0, 0], [0, 2.66, 0], [0, 0, 2.81]], "born_charges_e": [{"site": "K", "mean": 1.22, "tensor": [[1.28, -0.01, 0], [0.01, 1.28, 0], [0, 0, 1.09]]}, {"site": "Zr", "mean": 5.07, "tensor": [[4.75, -0.46, 0], [0.46, 4.75, 0], [0, 0, 5.71]]}, {"site": "Si", "mean": 3.35, "tensor": [[3.45, 0.78, 0], [0.28, 3.1, 0], [0, 0, 3.5]]}, {"site": "O1", "mean": -1.83, "tensor": [[-1.47, -0.62, 0], [-0.37, -2.79, 0], [0, 0, -1.23]]}, {"site": "O2", "mean": -2.01, "tensor": [[-1.81, 0.57, -0.78], [0.54, -1.77, 0.58], [-0.82, 0.69, -2.45]]}], "infrared_active_frequencies_cm-1": [89, 107, 152, 223, 255, 293, 341, 357, 444, 561, 734, 931, 975, 1023], "permittivity_that_each_adds": [0.85, 2.08, 0.03, 0.27, 0.84, 0.4, 0.16, 0.59, 0.21, 0.0, 0.21, 0.25, 0.3, 0.1], "other_optical_frequencies_cm-1": [78, 84, 85, 98, 104, 107, 115, 127, 128, 156, 166, 172, 189, 196, 196, 234, 277, 279, 323, 338, 353, 368, 373, 376, 432, 465, 490, 514, 521, 558, 562, 589, 627, 633, 736, 935, 959, 960, 991, 993, 1017, 1021, 1056, 1156], "highest_polar_longitudinal_frequency_cm-1": 1128}, "measured": ["Measured: refractive index 1.627 (wadeite, single crystal, at 589 nm, in the basal plane, natural mineral, minor Ti and Na).", "Measured: refractive index 1.624 (wadeite, at 589 nm, in the basal plane).", "Measured: refractive index 1.653 (wadeite, at 589 nm, along c).", "Measured on K2ZrSi3O9 (wadeite, P-6): size of the birefringence 0.03 (at 589 nm)."], "structure": {"cell": {"a": 6.927, "c": 10.242}, "sites": [["K", "4f", "1/3", "2/3", 0.0547], ["Zr", "2b", 0, 0, 0], ["Si", "6h", 0.3859, 0.1241, 0.25], ["O", "6h", 0.4841, 0.3949, 0.25], ["O", "12i", 0.0161, 0.7611, 0.6167]], "relaxed_in": "r²SCAN", "starting_structure": "a measured one from the Crystallography Open Database"}, "ground_state": {"method": "r²SCAN", "program": "dft", "energy_above_hull_meV_per_atom": 0, "magnetic_order": "none"}, "notes_on_the_results": {"notes": ["Of the 6.29 that the ions add to the mean permittivity, 2.08 comes from the vibration at 107 cm⁻¹ (kinetic energy 79% K and 12% O), 0.85 from that at 89 cm⁻¹ (79% K and 10% O) and 0.84 from that at 255 cm⁻¹ (57% Zr and 40% O). The polar vibrations' mean frequency, weighted by what each adds and taken over inverse squares, is 140 cm⁻¹.", "The lowest optical vibration's kinetic energy is 75% K and 20% O, and the highest one's 61% O and 39% Si.", "The structure's symmetry forbids piezoelectricity."]}, "run_times": {"this_property": ["r²SCAN DFPT Γ-point phonons, permittivity and Born charges with their ground state (30 atoms, 48 k-points, further k-points of its own for the field's response): 2.6 min on 16 vCPUs (Intel Xeon)."]}}